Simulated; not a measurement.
{"formula": "C12H14Br2CuN2", "space_group": "P2_1/c", "property": "band gap", "method": {"name": "HSE06, without phonons or spin–orbit coupling", "program": "dft", "known_error": "In our tests on 44 magnetic insulators of 3d metals, HSE06 missed the measured gap, mostly an edge of absorption, by 0.7 eV on average, and was usually too wide."}, "notes": ["Whether the gap is direct is judged in the zone of the magnetic cell, which is twice as large as the crystal's primitive cell and folds its bands.", "Excitations within a partly filled d shell can absorb light far below this gap.", "The remaining notes are on the crystal's structure and ground state.", "r²SCAN binds monovalent Cu in halides too weakly against divalent Cu and the metal, by 0.3 to 0.5 eV for each Cu atom in our tests against measurement. So it makes the real CuCl, CuBr and CuI unstable, and halides with less Cu too stable.", "r²SCAN+rVV10 can choose the wrong magnetic order, or give one to a crystal that really has none."], "structure": {"cell": {"a": 3.959, "b": 14.096, "c": 11.731, "beta": 94.76}, "sites": [["N", "4e", 0.014, 0.1361, 0.0446], ["H", "4e", 0.0262, 0.1015, 0.6368], ["H", "4e", 0.084, 0.0826, 0.3908], ["H", "4e", 0.1978, 0.6055, 0.3054], ["H", "4e", 0.2078, 0.7244, 0.7425], ["H", "4e", 0.2278, 0.1776, 0.8985], ["H", "4e", 0.4022, 0.1627, 0.3576], ["H", "4e", 0.4727, 0.0845, 0.4752], ["Cu", "2a", 0, 0, 0], ["C", "4e", 0.0226, 0.1751, 0.6093], ["C", "4e", 0.1024, 0.6621, 0.3562], ["C", "4e", 0.1052, 0.7439, 0.8219], ["C", "4e", 0.1338, 0.203, 0.9772], ["C", "4e", 0.1462, 0.2013, 0.506], ["C", "4e", 0.2842, 0.1294, 0.4282], ["Br", "4e", 0.3824, 0.5379, 0.6689]], "relaxed_in": "r²SCAN+rVV10", "starting_structure": "a measured one from the Crystallography Open Database"}, "values": {"band_gap_eV": 2.89, "gap_type": "direct", "least_direct_gap_eV": 2.89, "sizes_of_the_largest_moments_within_atomic_spheres_μB": {"Cu": 0.64}}, "ground_state": {"method": "r²SCAN+rVV10", "program": "dft", "energy_above_hull_meV_per_atom": 189, "band_gap_eV": 1.31, "magnetic_order": "antiferromagnetic"}, "run_times": {"this_property": ["HSE06 single point with band energies (124 atoms, 4 k-points, bands at 6 k-points, spin-polarised): 72 s on 32 vCPUs (AMD EPYC)."]}}